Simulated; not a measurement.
{"formula": "SrPd3As2", "space_group": "C2/m", "property": "plasma frequency and Fermi velocity", "method": {"name": "r²SCAN", "program": "The DFT code and BoltzTraP2 26.3.1", "known_error": "In our tests on 28 metals, its plasma frequencies missed the measured ones by 13% in the median and were mostly too high, most of all in the magnets Fe and FeSn, at 1.7 and 2.6 times the measured."}, "notes": ["BoltzTraP2 interpolated the bands from 1357 irreducible k-points. The sums over the Fermi surface are at 300 K, without spin–orbit coupling. The plasma frequency is Drude's, unscreened. All electrons are taken to have one mean free path λ, which isn't calculated. Correlations that make electrons heavier are left out."], "values": {"plasma_frequency_eV": 2.56, "rms_fermi_velocity_1e5_m_per_s": 3.29, "resistivity_times_mean_free_path_1e-16_ohm_m2": 27.2, "lowest_plasma_frequency_eV": 1.97, "highest_plasma_frequency_eV": 3.22, "resistivity_times_mean_free_path_along_best_axis_1e-16_ohm_m2": 18.7, "resistivity_times_mean_free_path_along_worst_axis_1e-16_ohm_m2": 41.1}, "structure": {"cell": {"a": 17.054, "b": 4.116, "c": 10.192, "beta": 108.65}, "sites": [["Sr", "2a", 0, 0, 0], ["Sr", "4i", 0.1516, 0, 0.6965], ["Pd", "2d", 0, 0.5, 0.5], ["Pd", "4i", 0.0504, 0, 0.3259], ["Pd", "4i", 0.2244, 0, 0.3931], ["Pd", "4i", 0.3189, 0, 0.0342], ["Pd", "4i", 0.3664, 0, 0.7941], ["As", "4i", 0.2016, 0, 0.132], ["As", "4i", 0.3654, 0, 0.551], ["As", "4i", 0.4639, 0, 0.2253]], "relaxed_in": "r²SCAN", "starting_structure": "a calculated one from the Alexandria database"}, "ground_state": {"method": "r²SCAN", "program": "dft", "energy_above_hull_meV_per_atom": 0, "magnetic_order": "none"}, "notes_on_the_results": {"notes": ["The plasma frequency is 3.22 eV along b, 2.32 at 9° from the normal to the ab plane and 1.97 at 9° from a, with a root mean square of 2.56. On their own k-mesh, these sums have 0.44 states per eV and atom at the Fermi level.", "The resistivity times λ is 18.7 × 10⁻¹⁶ Ω m² along b, 30.6 at 10° from the normal to the ab plane and 41.1 at 10° from a, with a harmonic mean of 27.2."]}, "run_times": {"this_property": ["r²SCAN single point with band energies, 8 runs (18 atoms, 144 k-points): from 26 s (bands at 205 k-points) to 3.2 min (bands at 320 k-points) on 16 vCPUs, summing to 11 min.", "BoltzTraP2, band interpolation and Boltzmann transport, 4 runs (18 atoms, 8 bands): from 3 s (205 irreducible k-points) to 12 s (1,357 irreducible k-points) on 4 vCPUs (AMD EPYC), summing to 23 s.", "Together these used 3.1 vCPU-hours."]}}